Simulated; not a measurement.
{"material": "amorphous SiO₂/largely crystalline HfO₂ with an oxide layer of 75% Yb and 25% Ta", "family": "dipole layers between amorphous silica and largely crystalline hafnia", "design": {"dopant": "Yb", "codopant": "Ta", "share": 25}, "added_cations_1e14_per_cm2": {"Ta": 1.81, "Yb": 5.44}, "method": "Learned potentials made this structure. NEP89 quenched the two films, and PET-MAD relaxed them, and then, with every mass set to 25 u, melted the middle of the stack at 5000 K, held it at 3200 K for 4.5 ps, cooled it to 1400 K in 9 ps and then to 100 K, and relaxed it. r²SCAN in VASP at 420 eV (PAW, Γ point, dipole correction) then relaxed it for up to 12 steps, towards 0.12 eV/Å. Atoms tagged 0 stayed where the potentials put them, and those tagged 2 moved as one body. A threshold shift is the vacuum step of a blank, which is the same stack with a layer of HfO₂, less this stack's. The learned potential is poor for open 4f shells, so it melted Lu in place of Yb, and only the DFT relaxation tells the two apart. There Yb is trivalent, with its 4f electrons held in the core, so their levels are left out of the gap. Our DFT code has no PAW file of Eu, Gd or Yb with 4f in the core, so VASP calculated these cells. The undoped ones are our DFT code's.", "check_against_measurements": "This method missed its check: for six elements, differences between mean shifts were 0.32 V off, where 0.25 was allowed and predicting no change gives 0.44. That supports a large change's direction, and not its size. The other quantities are unchecked. No measured shift was compared for Yb.", "limits": "There is no silicon channel, gate metal or fixed charge, and the layer was put at the interface by hand. The potentials have no explicit long-range electrostatics. PET-MAD's energies favour large dipoles more than r²SCAN's do, so it probably exaggerates differences between layers. The slab's free faces can set its gap. The melt's height is fixed by an assumed volume for each oxide, which the added thickness mostly repeats.", "note": "This is one small glass. Its step scatters from glass to glass by 0.6 to 1.2 V, depending on the layer, so only the mean of many is a prediction. A state's shares are of its weight inside VASP's PAW spheres, and another division would give other shares.", "zero_of_the_shifts": "The blank only adds HfO₂ to HfO₂, which should shift nothing, yet its vacuum step lies 0.26 ± 0.05 V from that of the stack with no layer, for an unknown cause. So the zero of these shifts is unsure by about that much, and those from the blank were mostly more negative than the measured ones.", "threshold_shift_of_all_cells_V": {"mean": 0.003, "standard_error": 0.075, "cells": 128, "mean_from_the_stack_with_no_layer": 0.268}, "r2SCAN": {"vacuum_step_hafnia_less_silica_eV": -1.439, "slab_gap_eV": 3.944, "highest_filled_state_shares": {"O": 0.94, "Si": 0.0, "Hf": 0.0, "Yb": 0.05, "Ta": 0.0}, "lowest_empty_state_shares": {"O": 0.14, "Si": 0.0, "Hf": 0.86, "Yb": 0.0, "Ta": 0.0}, "threshold_shift_V": 0.05, "largest_force_left_eV_per_angstrom": 0.107, "dopants": {"Ta": {"effective_coordination_number": 4.65, "oxygen_bond_angstrom": 1.921, "share_of_its_oxygens_on_Si": 0.3, "share_of_its_oxygens_on_Hf": 0.6}, "Yb": {"effective_coordination_number": 5.15, "oxygen_bond_angstrom": 2.197, "share_of_its_oxygens_on_Si": 0.48, "share_of_its_oxygens_on_Hf": 0.39}}, "Si_O_Si_bridges": 42, "oxygens_on_one_Si": 12, "O_O_bonds": 0}, "structure_from_the_learned_potentials": {"cell_angstrom": [10.5, 10.5, 29.0], "elements": "O O O Si O O Si Si O O O O O O Si O O Si Si O O O Si O O Si Si Si Si O O O Si Si O O O O O O O O O Si O Si O O O O O O Si Si Si O Si O Si O Si O O Si O Si Si O O O O O O O Hf O O O Hf O O O Hf O O O O Hf Hf Hf O Hf Hf Hf O Hf Hf O Hf O Hf Hf O O O Hf Hf O O O O O Hf O O O Hf O O O Hf Hf O Hf O Hf Hf O O O O O O O O O Hf O O O O O O O O Yb O Yb O O O O Ta O O O Yb O O O O Yb Yb Yb Ta O", "tags": "0010101110110011100001100000111101010111100011001100110001111111000011002121222112111212221121211121112122122111121222122221211111122211222212121111111111111111111111", "positions_angstrom": [[1.993, 1.491, 8.68], [4.124, 2.274, 7.284], [9.78, 10.203, 11.613], [9.264, 4.665, 5.759], [8.794, 8.903, 9.725], [5.684, 2.677, 5.252], [4.717, 9.542, 9.31], [3.768, 3.385, 11.157], [8.127, 0.971, 9.91], [8.797, 4.752, 7.314], [0.171, 8.164, 16.308], [0.834, 5.951, 9.769], [2.145, 7.383, 7.744], [10.11, 0.345, 8.436], [6.402, 4.955, 10.606], [9.942, 7.402, 11.623], [3.538, 3.418, 9.559], [0.971, 0.713, 7.673], [4.201, 2.12, 5.678], [4.209, 0.537, 5.316], [8.827, 8.846, 5.769], [4.246, 9.855, 12.632], [8.682, 10.311, 8.946], [0.707, 1.694, 6.39], [6.186, 9.282, 5.748], [2.077, 8.446, 6.511], [9.853, 7.606, 6.079], [4.667, 9.713, 6.136], [7.407, 1.203, 13.954], [6.429, 8.209, 12.259], [7.618, 4.331, 11.507], [6.566, 4.372, 9.083], [0.854, 7.152, 8.708], [9.095, 3.778, 11.099], [7.365, 2.613, 7.383], [5.015, 4.501, 11.382], [4.688, 10.034, 7.725], [4.373, 8.072, 10.067], [1.788, 6.562, 12.305], [0.822, 8.493, 9.779], [4.218, 1.944, 11.747], [10.065, 7.369, 7.705], [2.804, 2.816, 5.105], [7.881, 3.848, 8.3], [3.79, 0.098, 10.094], [8.632, 0.92, 11.412], [1.689, 9.894, 7.116], [1.978, 3.761, 7.382], [10.219, 4.758, 11.706], [6.483, 6.532, 10.365], [3.549, 8.567, 5.836], [7.71, 10.076, 7.772], [3.563, 0.457, 11.674], [0.518, 6.14, 11.406], [2.926, 2.761, 8.251], [8.186, 3.61, 5.086], [1.425, 3.113, 5.996], [6.269, 9.374, 9.843], [9.906, 8.295, 14.81], [1.401, 6.534, 17.863], [5.937, 8.016, 10.771], [9.476, 2.292, 11.777], [7.356, 0.873, 12.359], [10.015, 8.747, 10.744], [9.304, 6.249, 5.342], [7.235, 2.443, 5.76], [7.643, 9.903, 6.162], [7.726, 0.898, 5.47], [9.0, 3.556, 9.489], [2.556, 3.924, 12.014], [0.268, 4.088, 5.426], [0.856, 7.983, 5.527], [8.244, 4.79, 23.861], [9.092, 8.304, 20.169], [1.7, 3.038, 23.485], [9.067, 9.769, 18.028], [8.242, 1.291, 23.857], [0.228, 10.039, 22.1], [9.615, 8.288, 22.387], [4.154, 1.127, 20.264], [5.807, 8.55, 16.333], [0.226, 3.04, 22.098], [5.134, 8.264, 18.163], [1.439, 1.384, 15.29], [9.444, 4.775, 20.289], [2.951, 10.046, 21.902], [4.053, 8.292, 20.135], [1.701, 10.039, 23.488], [1.701, 6.537, 23.481], [6.951, 6.538, 23.489], [9.466, 6.456, 18.294], [2.792, 3.032, 19.753], [4.367, 8.29, 22.384], [2.57, 10.102, 19.77], [2.995, 8.29, 23.854], [8.157, 10.221, 19.779], [8.163, 6.374, 19.785], [6.496, 6.9, 18.811], [6.948, 3.038, 23.486], [3.888, 1.71, 16.46], [0.211, 4.63, 18.499], [5.359, 4.983, 18.567], [0.552, 1.289, 23.914], [1.426, 8.264, 19.92], [2.995, 4.788, 23.852], [9.614, 1.289, 22.386], [2.568, 0.073, 16.4], [5.804, 8.292, 23.914], [5.477, 3.037, 22.096], [1.91, 3.472, 17.938], [9.378, 1.227, 20.304], [1.609, 4.825, 20.007], [5.291, 1.151, 18.53], [2.953, 6.54, 21.898], [6.928, 1.487, 19.673], [5.479, 6.54, 22.099], [4.362, 1.288, 22.386], [0.554, 4.791, 23.911], [4.563, 3.071, 18.632], [8.202, 10.039, 21.903], [6.95, 10.039, 23.486], [9.613, 4.789, 22.386], [8.245, 8.289, 23.859], [8.307, 2.957, 19.793], [0.554, 8.286, 23.912], [2.7, 6.579, 19.754], [0.036, 8.36, 18.384], [3.048, 9.269, 15.121], [0.159, 4.592, 16.344], [1.713, 1.372, 19.8], [6.471, 1.528, 16.908], [8.201, 6.539, 21.903], [0.229, 6.538, 22.092], [5.803, 4.788, 23.911], [3.923, 10.082, 18.092], [4.143, 4.971, 20.247], [4.366, 4.788, 22.382], [5.801, 1.288, 23.912], [2.948, 3.034, 21.899], [2.994, 1.29, 23.862], [7.013, 4.566, 19.601], [8.199, 3.042, 21.902], [0.405, 9.236, 13.937], [5.481, 10.04, 22.093], [4.077, 7.261, 13.592], [0.359, 0.813, 13.533], [2.33, 5.482, 15.156], [3.442, 5.336, 13.31], [8.921, 1.046, 14.463], [4.013, 6.509, 18.125], [5.846, 4.334, 16.67], [6.388, 0.166, 14.655], [5.483, 2.805, 15.706], [2.015, 0.296, 12.189], [6.754, 2.675, 14.309], [1.432, 9.848, 17.93], [2.232, 3.279, 15.886], [10.285, 6.729, 14.442], [6.466, 9.764, 18.678], [4.062, 3.596, 14.686], [9.441, 3.162, 18.257], [7.458, 9.956, 16.436], [2.485, 8.604, 13.134], [5.506, 8.758, 14.028], [0.861, 6.229, 15.96], [8.393, 8.68, 14.998]]}, "structure_after_r2SCAN": {"cell_angstrom": [10.5, 10.5, 29.0], "elements": "O O O Si O O Si Si O O O O O O Si O O Si Si O O O Si O O Si Si Si Si O O O Si Si O O O O O O O O O Si O Si O O O O O O Si Si Si O Si O Si O Si O O Si O Si Si O O O O O O O Hf O O O Hf O O O Hf O O O O Hf Hf Hf O Hf Hf Hf O Hf Hf O Hf O Hf Hf O O O Hf Hf O O O O O Hf O O O Hf O O O Hf Hf O Hf O Hf Hf O O O O O O O O O Hf O O O O O O O O Yb O Yb O O O O Ta O O O Yb O O O O Yb Yb Yb Ta O", "tags": "0010101110110011100001100000111101010111100011001100110001111111000011002121222112111212221121211121112122122111121222122221211111122211222212121111111111111111111111", "positions_angstrom": [[1.993, 1.491, 8.68], [4.124, 2.274, 7.284], [9.846, 10.265, 11.6], [9.264, 4.665, 5.759], [8.811, 8.927, 9.755], [5.684, 2.677, 5.252], [4.751, 9.591, 9.313], [3.794, 3.426, 11.157], [8.153, 1.007, 9.908], [8.797, 4.752, 7.314], [0.204, 8.173, 16.304], [0.866, 5.982, 9.801], [2.145, 7.383, 7.744], [10.11, 0.345, 8.436], [6.428, 4.994, 10.586], [10.017, 7.468, 11.649], [3.537, 3.417, 9.566], [0.971, 0.713, 7.673], [4.201, 2.12, 5.678], [4.209, 0.537, 5.316], [8.827, 8.846, 5.769], [4.365, 9.905, 12.667], [8.676, 10.323, 8.951], [0.707, 1.694, 6.39], [6.186, 9.282, 5.748], [2.077, 8.446, 6.511], [9.853, 7.606, 6.079], [4.667, 9.713, 6.136], [7.478, 1.24, 13.957], [6.535, 8.242, 12.201], [7.642, 4.395, 11.509], [6.568, 4.368, 9.082], [0.854, 7.152, 8.708], [9.125, 3.842, 11.104], [7.365, 2.613, 7.383], [5.035, 4.557, 11.36], [4.688, 10.034, 7.725], [4.416, 8.123, 10.074], [1.857, 6.602, 12.329], [0.837, 8.522, 9.748], [4.273, 2.006, 11.78], [10.065, 7.369, 7.705], [2.804, 2.816, 5.105], [7.881, 3.848, 8.3], [3.867, 0.164, 10.122], [8.691, 0.978, 11.4], [1.689, 9.894, 7.116], [1.978, 3.761, 7.382], [10.238, 4.825, 11.732], [6.519, 6.564, 10.302], [3.549, 8.567, 5.836], [7.71, 10.076, 7.772], [3.661, 0.5, 11.711], [0.574, 6.19, 11.44], [2.926, 2.761, 8.251], [8.186, 3.61, 5.086], [1.425, 3.113, 5.996], [6.313, 9.423, 9.813], [9.956, 8.302, 14.796], [1.494, 6.555, 17.851], [6.002, 8.052, 10.723], [9.518, 2.357, 11.767], [7.422, 0.928, 12.361], [10.062, 8.797, 10.743], [9.304, 6.249, 5.342], [7.235, 2.443, 5.76], [7.643, 9.903, 6.162], [7.726, 0.898, 5.47], [9.011, 3.603, 9.497], [2.599, 3.974, 12.036], [0.268, 4.088, 5.426], [0.856, 7.983, 5.527], [8.323, 4.794, 23.828], [9.203, 8.306, 20.147], [1.779, 3.041, 23.452], [9.159, 9.778, 18.026], [8.321, 1.294, 23.823], [0.308, 10.042, 22.066], [9.694, 8.291, 22.353], [4.271, 1.124, 20.251], [5.912, 8.574, 16.346], [0.306, 3.043, 22.064], [5.239, 8.281, 18.157], [1.522, 1.4, 15.292], [9.55, 4.782, 20.267], [3.031, 10.049, 21.868], [4.148, 8.312, 20.118], [1.78, 10.042, 23.454], [1.78, 6.54, 23.447], [7.031, 6.541, 23.455], [9.566, 6.452, 18.278], [2.905, 3.053, 19.723], [4.446, 8.294, 22.35], [2.682, 10.097, 19.745], [3.074, 8.294, 23.82], [8.254, 10.233, 19.762], [8.266, 6.376, 19.756], [6.588, 6.918, 18.831], [7.027, 3.041, 23.452], [3.953, 1.755, 16.452], [0.317, 4.64, 18.485], [5.467, 5.012, 18.565], [0.631, 1.293, 23.88], [1.533, 8.263, 19.898], [3.074, 4.791, 23.818], [9.694, 1.292, 22.352], [2.653, 0.11, 16.418], [5.883, 8.295, 23.88], [5.556, 3.041, 22.062], [2.026, 3.501, 17.925], [9.467, 1.233, 20.292], [1.712, 4.844, 19.986], [5.393, 1.166, 18.535], [3.032, 6.543, 21.864], [7.055, 1.507, 19.614], [5.558, 6.543, 22.065], [4.441, 1.291, 22.352], [0.633, 4.794, 23.878], [4.678, 3.086, 18.638], [8.282, 10.042, 21.869], [7.029, 10.042, 23.452], [9.692, 4.792, 22.353], [8.324, 8.292, 23.826], [8.426, 2.968, 19.77], [0.633, 8.289, 23.878], [2.794, 6.592, 19.731], [0.132, 8.371, 18.374], [3.084, 9.297, 15.154], [0.268, 4.582, 16.331], [1.856, 1.378, 19.753], [6.531, 1.539, 16.895], [8.28, 6.542, 21.87], [0.308, 6.541, 22.058], [5.882, 4.792, 23.877], [4.026, 10.101, 18.069], [4.244, 4.978, 20.228], [4.445, 4.792, 22.348], [5.88, 1.291, 23.878], [3.027, 3.037, 21.865], [3.073, 1.293, 23.828], [7.145, 4.573, 19.535], [8.278, 3.045, 21.868], [0.461, 9.25, 13.931], [5.56, 10.043, 22.059], [4.18, 7.322, 13.565], [0.428, 0.825, 13.541], [2.425, 5.54, 15.142], [3.54, 5.394, 13.295], [8.997, 1.082, 14.462], [4.119, 6.533, 18.126], [5.927, 4.392, 16.68], [6.481, 0.185, 14.658], [5.549, 2.85, 15.718], [2.113, 0.313, 12.227], [6.823, 2.708, 14.319], [1.525, 9.846, 17.925], [2.298, 3.304, 15.865], [10.322, 6.731, 14.438], [6.557, 9.778, 18.689], [4.135, 3.644, 14.685], [9.582, 3.152, 18.251], [7.544, 9.984, 16.443], [2.582, 8.649, 13.162], [5.676, 8.754, 13.996], [0.931, 6.246, 15.946], [8.442, 8.71, 14.97]]}, "run_times": ["melt and quench of 2 cells with the learned potential PET-MAD, 64 runs (166 atoms): 2,061 to 5,567 s each on 4 vCPUs (AMD EPYC, Intel Xeon).", "r²SCAN relaxation in VASP, 128 runs (166 atoms): 935 to 7,889 s each on 16 vCPUs (AMD EPYC, Intel Xeon).", "HSE06 single point in VASP, 4 runs (166 atoms): 1,552 to 1,945 s each on 16 vCPUs (AMD EPYC)."]}